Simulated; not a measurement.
{"formula": "Ca2Hf7O16", "space_group": "R-3", "property": "point defect", "of": {"defect": "interstitial O"}, "method": {"name": "r²SCAN supercell at one k-point, searched from several starting structures in PBEsol, relaxed in VASP, given its energies by single points in our DFT code, corrected for its size, and set against HSE06's band edges", "program": "VASP 6.6.1 for the supercells' structures, with our DFT code for their energies, our DFT code for the band edges and the permittivity, and pydefect 0.10.1 for the correction", "known_error": "This sort of defect wasn't checked systematically, but donors' levels deeper than 0.1 eV were 0.4 eV from measured ones on average, and anion vacancies' 0.6 eV; formation energies were 0.5 eV off for Schottky and Frenkel pairs, nearly all in halides, and a like calculation of neutral oxygen vacancies was 0.8 eV off. All those tests but the oxygen vacancies' had VASP's energies for the supercells, and not our DFT code's. The cells weren't relaxed again in our DFT code, which would usually change the energies only slightly. A capture's relaxation and emission peak are more sensitive to that."}, "notes": ["Charges from +2 to −2 were calculated, in a supercell of 75 atoms whose images lie 9.5 Å apart. There, at one mean-value k-point, away from Γ, VASP relaxed 18 defect structures with PBEsol, and then, with r²SCAN, the best at each charge that the defect held. A relaxation stops, often at its first step in the second functional, once it is predicted to gain under 4 meV more in the first or 8 meV in the second, and that gain is counted. One that runs out of steps may have up to 50 meV left. The size correction (after Kumagai and Oba) uses a static permittivity of 18.3 to 18.9 by axis.", "The remaining notes are on the crystal's structure and ground state.", "The gap in r²SCAN is typically 20 to 30% too narrow, by our tests."], "caution": "Some of these results are doubtful; see the notes after them.", "values": {"host_band_gap_eV": 5.98, "stable_charges": [2, 1, 0, -2], "transition_levels": [{"charges": "+2/+1", "above_valence_band_eV": 0.38, "below_conduction_band_eV": 5.6}, {"charges": "+1/0", "above_valence_band_eV": 0.91, "below_conduction_band_eV": 5.07}, {"charges": "0/-2", "above_valence_band_eV": 1.67, "below_conduction_band_eV": 4.3}], "formation_energy_with_fermi_level_at_valence_band_top_eV": {"+2": 0.92, "+1": 1.3, "0": 2.21, "-1": 4.67, "-2": 5.55}, "formation_energy_with_fermi_level_in_mid_gap_eV": -0.42, "growth_for_these_energies": {"favours_the_defect": "most", "chemical_potentials_from_elements_at_0_K_eV": {"O": -1.1}, "in_equilibrium_with": ["O₂ gas at 1000 K and 1 bar"]}, "opposite_growth": {"chemical_potentials_from_elements_at_0_K_eV": {"O": -5.67}, "in_equilibrium_with": ["solid HfO₂ from the Materials Project", "solid Hf₆O (structure by analogy)"], "adds_to_formation_energy_eV": 4.57}, "unpaired_electrons": {"+2": 0, "+1": 1, "0": 0, "-2": 0}, "capture_of_a_carrier": {"charge_before": 1, "captures": "electron", "zero_phonon_line_eV": 5.07, "relaxation_energy_eV": 1.28, "mean_phonon_energy_meV": 83, "huang_rhys_factor": null, "classical_barrier_to_nonradiative_capture_eV": null, "emission_peak_if_radiative_eV": 3.79, "emission_width_at_300_K_eV": 0.8}}, "structure": {"cell": {"a": 6.327, "c": 26.355}, "sites": [["Ca", "6c", 0, 0, 0.3333], ["Hf", "3a", 0, 0, 0], ["Hf", "18f", 0.0016, 0.3725, 0.8859], ["O", "6c", 0, 0, 0.238], ["O", "6c", 0, 0, 0.4263], ["O", "18f", 0.0076, 0.2882, 0.9596], ["O", "18f", 0.0135, 0.2876, 0.1361]], "relaxed_in": "r²SCAN", "starting_structure": "a calculated one from the Materials Project"}, "ground_state": {"method": "r²SCAN", "program": "our DFT code", "energy_above_hull_meV_per_atom": 3, "magnetic_order": "none"}, "notes_on_the_results": {"notes": ["Aligned by the mean electrostatic potential, HSE06's valence-band top lies 0.70 eV below r²SCAN's, and its conduction-band bottom 0.42 eV above r²SCAN's, whose gap is 4.86 eV with the supercell's settings. These values leave out spin–orbit coupling, which hardly changes the ground state's gap. Unless it is said below, a deep level stays put while those edges move, so its depth changes by that edge's shift.", "The formation energies and levels are from single points in our DFT code with r²SCAN, at the same k-point, on the structures that VASP relaxed: the perfect cell's and the defect's at charges of +2, +1, 0, −1 and −2. The elements' energies are our DFT code's too, as the chemical potentials are. The structures, the spins, the orbitals that decide which states count and the relaxation that follows a capture are VASP's. So are r²SCAN's own gap and band edges above, and the energy by which the perfect crystal traps a carrier, which therefore compares only roughly with the energies here.", "The level (0/−2) takes more than one electron at once (negative U), and there the charge −1 lies 0.79 eV higher.", "At a charge of −2, it has 4 Hf at 2.15 to 2.18 Å and 6 O at 2.44 to 2.48 Å. At a charge of 0, it has 1 O at 1.49 Å. At a charge of +1, with one unpaired electron and 78% of the atoms' spin on two O, it has 1 O at 1.36 Å. At a charge of +2, it has 2 O at 1.48 Å.", "These energies put the crystal 3 meV per atom above its competing phases of other formulas, which is within the functional's error, so it is taken as level with them, which narrows the chemical potentials' range or fixes them. From its element at 0 K, whatever else that would form, it costs 1.10 eV less.", "At a charge of +1 the defect can capture an electron from the conduction-band bottom, which frees 5.07 eV. The atoms then move, by 2.7 amu^½ Å in mass-weighted distance, and give 1.28 eV to phonons, so the emission peaks at 3.79 eV. Of that relaxation, 0.38 eV is the correction for the cell's size, mostly for the ions' polarisation beyond it. The motion and its forces are only those within the cell. By the forces that set off that motion, the phonons' mean energy is 83 meV. That makes the band 0.77 eV wide at half its height in the cold, and 0.80 eV at 300 K. The classical barrier to capture and the Huang–Rhys factor are too sensitive to the small forces that were left on the initial structure to be given. Any error in HSE06's gap passes into these energies. Stiff modes rule the phonons' mean energy, so a Huang–Rhys factor made from it would be a lower bound. The electron is taken from its band's edge, though by this method it first traps itself in this crystal, by perhaps 1.08 eV, which would lower the zero-phonon line by as much. In our tests in GaN, this method's emission peaks were 0.15 to 0.9 eV too low.", "O₂ is taken as no richer than at 1000 K and 1 bar, and all else is at 0 K. With the Fermi level less than 3.20 eV below the conduction-band bottom its energy is below zero, so it would form until it had pushed the Fermi level back.", "The level (+2/+1) lies inside r²SCAN's own valence band, and would leave the gap if it moved with that edge to HSE06's. By this method, the last hole at a charge of +2 is bound hardly more deeply, if at all, than one that traps itself in the perfect crystal, which gains 0.66 eV with its self-interaction avoided. So it may belong or pass to the host, and that charge may not be stable. Each charge's spin was chosen at a k-point that splits degenerate levels, and in PBEsol unless another came close there, so a higher one may be the true one. Only its likeliest places were calculated, so a lower one may have been missed. Only the nearest neighbours are listed, so longer bonds may be left out. HSE06 often makes so wide a gap too narrow, by a few tenths of an eV or, in the widest, by over 2 eV, so levels may lie further from one edge or both than is given, and one just inside the true gap may be missed. The edges' error also passes into the formation energies of charged states, and of those with a shallow or localised carrier."]}, "run_times": {"this_property": ["Our DFT code, r²SCAN single point, 7 runs: from 12 s (25 atoms, 32 k-points) to 85 s (76 atoms, 1 k-point, spin-polarised, charged cell) on 4 vCPUs (Intel Xeon), summing to 5.5 min.", "Our DFT code, HSE06 single point with band energies (25 atoms, 25 k-points, bands at 2 k-points): 86 s on 16 vCPUs (AMD EPYC).", "Our DFT code, r²SCAN single point with band energies (25 atoms, 81 k-points, bands at 4 k-points): 24 s on 4 vCPUs (Intel Xeon 6975P-C).", "Our DFT code, r²SCAN DFPT Γ-point phonons, permittivity and Born charges with their ground state (25 atoms, 32 k-points, further k-points of its own for the field's response): 3.0 min on 4 vCPUs (AMD EPYC 9R45).", "pydefect, finite-size charge corrections, 19 runs: 2 to 3 s each on 4 vCPUs, summing to 43 s.", "Its runs, timed or not, include those on the perfect crystal, and any on an element, but not those behind its hull of competing phases."]}}